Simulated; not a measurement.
{"formula": "Sr5Mg3", "space_group": "P4/mmm", "property": "optical response and colour of a metal", "method": {"name": "r²SCAN", "program": "dft", "known_error": "In our tests on 21 metals, its reflectance near 633 nm missed the measured one by 4 percentage points in the median, but by 19 to 28 in copper, TiN and AuAl₂, and in an earlier test by 38 in VN."}, "notes": ["The spectrum is that of independent particles, without local fields or spin–orbit coupling. The free electrons' damping isn't calculated, but taken as 0.1 eV. The transitions between bands are smeared by 0.1 eV, and their lifetimes, which would smooth peaks and dips, are left out.", "A reflectance is a flat surface's at normal incidence, and the colour is that of its mirror reflection in daylight. They and ε are means over polarisations. The film is free-standing and has that mean ε, and the sunlight is AM1.5G. The sphere is far smaller than the wavelength, and a value for a range is a mean over photon energy. The dip is the lowest clear local minimum from 390 to 750 nm, and its place is only rough.", "The lowest plasmon is taken as the first energy at which ε₁ rises through zero with an ε₂ under 2, or under 5 if that zero is sharp. The strongest peak of energy loss can lie far higher. Over 8 eV ε₁ often grazes zero, so the plasmon can be many eV wide, and another zero could have counted. Its energy hasn't been tested against measurement."], "values": {"unscreened_plasma_energy_of_free_electrons_eV": 3.74, "least_unscreened_plasma_energy_over_polarisations_eV": 3.64, "polarisation_of_plasmon_and_onset": "none, as they are those of the mean ε", "lowest_plasmon_eV": 8.04, "interband_onset_eV": null, "reflectance_percent": {"450 nm": 55, "550 nm": 47, "633 nm": 65, "650 nm": 68}, "permittivity_at_633_nm": {"ε1": -6.0, "ε2": 4.5}, "dip_in_reflectance": {"wavelength_nm": 530, "reflectance_percent": 46}, "interband_ε2": {"0.5 eV": 51, "0.75 eV": 23, "1 eV": 18, "1.25 eV": 17, "1.5 eV": 10, "2 eV": 4.3, "3 eV": 4.1, "5 eV": 1.3}, "plasmonic_quality_−ε1/ε2_at_633_nm": 1.3, "colour_CIELAB": {"L*": 77, "a*": 12, "b*": -2, "C*": 12}, "sunlight_absorbed_by_an_opaque_piece_percent": 33, "daylight_through_a_10_nm_film_percent": 56, "width_of_hyperbolic_range_eV": 0.0, "absorption_of_a_small_sphere_in_water_um2_per_um3": {"400 to 700 nm": 47, "700 to 1350 nm": 6.8}, "mean_interband_ε2_from_800_to_2500_nm": 21}, "structure": {"cell": {"a": 4.213, "c": 18.856}, "sites": [["Sr", "1a", 0, 0, 0], ["Sr", "2g", 0, 0, 0.2205], ["Sr", "2h", 0.5, 0.5, 0.3898], ["Mg", "1b", 0, 0, 0.5], ["Mg", "2h", 0.5, 0.5, 0.1105]], "relaxed_in": "r²SCAN", "starting_structure": "a calculated one from the Alexandria database"}, "ground_state": {"method": "r²SCAN", "program": "dft", "energy_above_hull_meV_per_atom": 31, "magnetic_order": "none"}, "notes_on_the_results": {"notes": ["The free electrons' plasma energy is 3.74 eV (3.8 across c and 3.6 along c). With the transitions between bands, the lowest plasmon lies at 8.04 eV, where the mean ε₁ rises through zero and ε₂, with the free electrons' part, is 0.44. By axis, the lowest plasmons are: 7.98 eV across c and none under 8 eV along c.", "Up to 8 eV, the mean ε₂ of the transitions between bands has local peaks of 6.7 at 2.5 eV and 1.6 at 6.1 eV. It is already over 1 at 0.3 eV, the lowest energy that is looked at, so no onset is given. A clear window, in which it stays under 1 just above the plasmon, is looked for only where the plasmon lies under 5 eV.", "At 633 nm, by axis, ε is −7.3 + 4.9i across c and −3.5 + 3.7i along c. Depending on the polarisation, it reflects 70% across c and 55% along c, a contrast of 15 points.", "Between 0.5 and 5 eV, a small sphere of it in water absorbs with its most prominent peak at 4.04 eV, where its cross-section for each volume is 179 μm² per μm³ and ε is −3.1 + 1.8i for the polarisation that absorbs most. The sphere's plasmon needs ε₁ near −3.5 and a small ε₂."]}, "run_times": {"this_property": ["r²SCAN single point with independent-particle optics (8 atoms, 200 k-points, 156 bands, k·p interpolation between the k-points): 75 s on 4 vCPUs (AMD EPYC)."]}}